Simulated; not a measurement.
{"molecule": "Al(SiH3)Cl", "what": "The cross section and rate for the ionisation of chloro(silyl)aluminium by electrons, with its polarisability, in the gas", "formula": "H3AlClSi", "ligands": {"SiH3": "silyl"}, "about": "Each species is calculated as one molecule in vacuum, in its lowest form found. Molecules are chosen to fill series, and some have never been made.", "series": ["The ions of M(SiH3)Cl, in the gas", "The ions of AlClX, in the gas", "The ions of Al(SiH3)X, in the gas", "The ions of Al(SiH3)₂₋ₙClₙ, in the gas", "The ions of Al(SiH3)Clₙ, in the gas"], "method": {"structure": "The lowest form found of the neutral, a doublet, from starts that the learned potential OrbMol-v2 proposed. It was relaxed in ωB97X-D3(BJ), in PySCF.", "cross_section": "The binary-encounter-Bethe (BEB) model of Kim and Rudd (Phys. Rev. A 50, 3954), a formula with no fitted constant, on the binding and kinetic energies of Hartree–Fock orbitals from PySCF 2.15.1. Those are in def2-TZVP. The level with the largest share (95%) of the orbital that ωB97X-D3(BJ)'s ion lacks is moved to ωB97M-V's vertical ionisation energy, as is any that lies above that, and the others keep Hartree–Fock's energies, which are often too deep. The rates depend strongly on those levels, so they're rougher than the peak. It's the total over all the ions that a collision gives, but leaves out excitation followed by autoionisation. Orbitals of like energies are listed together. Atoms beyond Ne have that basis uncontracted, and SBKJC core potentials, after Huo and Kim (Chem. Phys. Lett. 319, 576). Ionisation from those cores is left out.", "on_G₀W₀'s_levels": "The same sum, on ωB97X-D3(BJ)'s orbitals in that basis, with their binding energies from PySCF's G₀W₀ (density-fitted, by analytic continuation), and with no level moved. Each estimates a band of the photoelectron spectrum, without spin–orbit coupling, though beyond about 20 eV a real band often breaks up into satellites. Levels that DFT puts deeper than 40 eV only keep DFT's energies, and are marked so. A level's make-up is Löwdin's, in the free atoms' orbitals. Each spin has levels of its own, which only roughly stand for the ion's multiplets.", "dipole_and_polarisability": "ωB97M-V without its VV10 term, in PySCF, with all electrons in x2c-TZVPPall and diffuse functions. The polarisability is the electronic part alone, from the dipole in small static fields."}, "checks_against_measurements": ["On 13 measured peak cross sections of main-group molecules (etchants, CO2 and halides of Si, Ga, Ge and Sn), BEB on Hartree–Fock's levels is off by a mean of 1.54 Å² (20.6%), and it misses the limits that were set beforehand (20% in values, 50% in their differences, and 85% of those with the right sign). Its mean signed error is -9.8%, and its largest is 3.71 Å². Its differences between related molecules are 38% off, and 10 of the 11 that are clearly not zero have the right sign. On those 13, BEB on G₀W₀'s levels is off by 22.7%, and misses the limits too. On 7 more (alcohols, oxides of nitrogen and C2H2), which are too few to judge, the two are off by 12.5% and 20.6%, or 16.1% and 19.5% with a rough value for SiMe4.", "The rates, and the cross sections away from the peak, aren't checked.", "On 240 measured photoelectron bands up to 20 eV, of 50 small closed-shell molecules with no metal (matched in order), G₀W₀ is off by a mean of 0.24 eV (1.6%) and at most 1.0 eV, which passes the limit of 3% that was set beforehand. On 58 measured first bands of closed shells, many with heavy atoms, G₀W₀ is off by a mean of 0.15 eV (1.3%) and at most 0.5 eV, which passes the limit of 3% that was set beforehand. Radicals' aren't checked.", "On 16 measured polarisabilities (of hydrides, halides, three metallocenes and OsO4), ωB97M-V is off by a mean of 0.31 Å³ (3.6%), which passes the limit of 6% that was set beforehand, as do its trends. It had no case like this one, so this counts as unchecked."], "vertical_ionisation_energy_eV": {"ωB97M-V": 7.51, "PBE0-D3(BJ)": 7.71, "r²SCAN-D4": 7.74, "B2GP-PLYP-D3(BJ)": 7.6, "CCSD(T)": 7.62}, "Hartree–Fock_orbitals_[binding_eV,kinetic_eV,electrons]": [[8.2, 11.8, 1, "moved to the ionisation energy"], [10.7, 13.2, 1], [11.6, 14.6, 1], [12.6, 21.5, 3], [12.8, 20.6, 1], [13.3, 14.5, 4], [14.8, 18.7, 1], [15.3, 16.9, 1], [19.7, 8.3, 2], [29.1, 14.2, 2]], "BEB_cross_section_Å²": {"8 eV": 0.109, "10 eV": 0.558, "12 eV": 1.07, "15 eV": 2.68, "20 eV": 5.6, "30 eV": 9.06, "50 eV": 11.1, "70 eV": 11.0, "100 eV": 10.1, "200 eV": 7.43, "500 eV": 4.09, "1000 eV": 2.41}, "its_peak": {"eV": 58, "Å²": 11.2}, "BEB_rate_coefficient_for_Maxwellian_electrons_m³_per_s": {"kT = 2 eV": {"value": 7e-16, "with_the_methods'_highest_and_lowest_ionisation_energies": [6.2e-16, 7e-16]}, "kT = 3 eV": {"value": 4.1e-15, "with_the_methods'_highest_and_lowest_ionisation_energies": [3.8e-15, 4.1e-15]}, "kT = 5 eV": {"value": 2.2e-14, "with_the_methods'_highest_and_lowest_ionisation_energies": [2.1e-14, 2.2e-14]}, "kT = 10 eV": {"value": 9.5e-14, "with_the_methods'_highest_and_lowest_ionisation_energies": [9.3e-14, 9.5e-14]}}, "on_G₀W₀'s_levels": {"G₀W₀_levels_[binding_eV,kinetic_eV,electrons,make-up]": [[7.9, 12.1, 1, "42% Al 3p, 23% Al 3s"], [10.5, 14.2, 1, "36% Si 3p, 23% Cl 3p"], [11.2, 15.7, 1, "34% Cl 3p, 28% Si 3p"], [12.0, 21.2, 4, "86% Cl 3p"], [12.8, 14.4, 4, "54% H 1s, 38% Si 3p"], [14.1, 17.8, 1, "67% Cl 3p"], [14.4, 16.3, 1, "59% Cl 3p, 25% Al 3s"], [18.0, 8.2, 2, "50% Si 3s, 38% H 1s"], [24.7, 14.3, 2, "85% Cl 3s"]], "BEB_cross_section_Å²": {"8 eV": 0.0102, "10 eV": 0.399, "12 eV": 0.931, "15 eV": 2.91, "20 eV": 6.09, "30 eV": 9.79, "50 eV": 11.9, "70 eV": 11.7, "100 eV": 10.8, "200 eV": 7.85, "500 eV": 4.31, "1000 eV": 2.54}, "its_peak": {"eV": 56, "Å²": 11.9}, "BEB_rate_coefficient_for_Maxwellian_electrons_m³_per_s": {"kT = 2 eV": 6.1e-16, "kT = 3 eV": 4e-15, "kT = 5 eV": 2.3e-14, "kT = 10 eV": 1e-13}, "agreement": "Its first level, at 7.95 eV, is 6% above ωB97M-V's vertical ionisation energy. Its peak is 7% above that on Hartree–Fock's levels, and its rate at kT = 3 eV is 2% below theirs."}, "in_ωB97M-V": {"dipole_moment_D": 1.68, "mean_polarisability_Å³": 12.8}, "atoms_in_ωB97X-D3(BJ)_Å": "Al 0.000 0.000 0.000; Si -0.094 2.465 -0.073; H 0.182 3.016 1.280; H 0.934 2.976 -1.018; H -1.427 2.947 -0.518; Cl 1.881 -0.724 0.649", "run_times": ["ωB97X-D3(BJ) relaxations of a neutral species, with its vibrations, and its single points in four functionals and with spin–orbit coupling, and its ions at that structure, its Hartree–Fock orbitals and its dipole in small fields, in PySCF (6 atoms): 214 s on 4 vCPUs (Intel Xeon).", "ωB97X-D3(BJ) single points of a neutral and its cation, with the neutral's Hartree–Fock orbitals and G0W0 levels, in PySCF (6 atoms): 39 s on 4 vCPUs (Intel Xeon)."]}